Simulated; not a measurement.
{"formula": "V12CuAl3", "space_group": "Pmmm", "property": "altermagnetism and spin splitting", "method": {"name": "r²SCAN", "program": "dft", "known_error": "Its classing of a given order agreed with a second analysis for all 137 antiferromagnets in our tests, so it is as sure as the calculated order and structure."}, "notes": ["In the calculated order, spins are opposed in all of the V3–V3 pairs at 2.27 Å and in all of the V1–V1 pairs at 2.36 Å. An element's sites are numbered as they come in the structure. The real crystal's pattern can be another.", "The remaining notes are on the crystal's structure and ground state.", "r²SCAN can give a metal moments that are too large, or that the real one lacks, and can choose the wrong order."], "caution": "The crystal's structure or ground state is in some doubt; see the notes after the results.", "values": {"is_altermagnet": false, "largest_spin_moment_within_a_sphere_μB": 1.04}, "structure": {"cell": {"a": 4.773, "b": 4.781, "c": 9.566}, "sites": [["V", "2m", 0, 0.2535, 0], ["V", "2n", 0, 0.2479, 0.5], ["V", "2s", 0.5, 0, 0.1188], ["V", "2s", 0.5, 0, 0.3692], ["V", "4x", 0.251, 0.5, 0.2467], ["Cu", "1f", 0.5, 0.5, 0], ["Al", "1h", 0.5, 0.5, 0.5], ["Al", "2q", 0, 0, 0.2498]], "relaxed_in": "r²SCAN", "starting_structure": "a calculated one from the Alexandria database"}, "ground_state": {"method": "r²SCAN", "program": "dft", "energy_above_hull_meV_per_atom": 84, "magnetic_order": "antiferromagnetic"}, "notes_on_the_results": {"notes": ["It isn't an altermagnet, since a translation takes one spin's atoms to the other's, which makes the two spins' bands the same at every k-point. None of the orders that were searched is one.", "The remaining notes are on the crystal's structure and ground state.", "In its magnetic order, a distortion shifts atoms by up to 0.03 Å, which is averaged out in the structure that is given."]}}